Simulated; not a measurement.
{"formula": "Cs2MgGe3Se8", "space_group": "P2_12_12_1", "property": "the band gap in LAK, TASK, mTASK or HLE17, semilocal stand-ins for a hybrid", "method": {"name": "a meta-GGA made for gaps, starting from the crystal as relaxed in r²SCAN+rVV10", "program": "VASP 6.6.1", "settings": {"functional": "mTASK"}, "run_in": "mTASK", "in_general": "Each meta-GGA is self-consistent on the ground state's structure and magnetic order, without spin–orbit coupling. Against measured gaps, our mean signed errors for s–p semiconductors and for insulators over 4.5 eV were: TASK +0.1 and −0.5 eV, mTASK +0.4 and +0.5, LAK −0.2 and −2.4, HLE17 −0.3 and −1.7, and r²SCAN −0.6 and −2.5. All were low for oxides with empty d shells, and TASK averaged −0.7 in oxides and fluorides. VASP gives the levels, and our own scripts find the band edges. Any check in GPAW calls Libxc through a wrapper of our own for LAK and HLE17, and makes some of its PAW files afresh."}, "values": {"band_gap_in_mTASK_in_eV": 2.74, "excess_of_the_least_direct_gap_over_the_band_gap_in_mTASK_in_eV": 0.01}, "structure": {"cell": {"a": 7.677, "b": 12.608, "c": 17.796}, "sites": [["Cs", "4a", 0.2292, 0.1865, 0.3487], ["Cs", "4a", 0.243, 0.122, 0.947], ["Mg", "4a", 0.0151, 0.0013, 0.6531], ["Ge", "4a", 0.0136, 0.5252, 0.3459], ["Ge", "4a", 0.2363, 0.5527, 0.6767], ["Ge", "4a", 0.241, 0.5614, 0.0168], ["Se", "4a", -0.0026, 0.4007, 0.4496], ["Se", "4a", 0.0066, 0.9105, 0.2632], ["Se", "4a", 0.0074, 0.1247, 0.7679], ["Se", "4a", 0.0145, 0.1226, 0.5361], ["Se", "4a", 0.2203, 0.3688, 0.6409], ["Se", "4a", 0.2321, 0.1324, 0.151], ["Se", "4a", 0.2342, 0.3774, 0.0512], ["Se", "4a", 0.2397, 0.3703, 0.8427]], "relaxed_in": "r²SCAN+rVV10", "starting_structure": "a measured one from the Crystallography Open Database"}, "notes_on_the_results": {"notes": ["Band gap in mTASK, by VASP, on the structure that r²SCAN+rVV10 gave: 2.74 eV, indirect, from a point near k = (0.09, 0.26, 0) to the zone-boundary point k = (0, 0.5, 0). At their nearest, the two edges' k-points lie 0.14 Å⁻¹ apart. The least direct gap is 2.75 eV, at a point near k = (0, 0.33, 0). Here k is in the reciprocal axes of the conventional cell.", "Band gap in r²SCAN+rVV10 itself, by our DFT code in the ground state: 1.88 eV, direct, at Γ."]}, "run_times": {"this_calculation": ["VASP, mTASK ground state and band-edge search (56 atoms, 8 k-points): 2.2 h on 60 vCPUs (Intel Xeon)."]}}